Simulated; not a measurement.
{"formula": "LiSi2N3", "space_group": "Cmc2_1", "property": "point defect", "of": {"defect": "Si on Li's site"}, "method": {"name": "HSE06 supercell at one k-point, with the atoms held where r²SCAN left them after a search in PBEsol, and corrected for its size", "program": "VASP 6.6.1, with our DFT code for the band gap and the permittivities, and pydefect 0.10.1 for the correction"}, "notes": ["Charges from +3 to −3 were calculated, in a supercell of 96 atoms whose images lie 10.6 Å apart. There, at one mean-value k-point, away from Γ, VASP relaxed 28 defect structures with PBEsol, and then, with r²SCAN, the best at each charge that the defect held. A relaxation stops, often at its first step in the second functional, once it is predicted to gain under 4 meV more in the first or 8 meV in the second, and that gain is counted. One that runs out of steps may have up to 50 meV left. The size correction (after Kumagai and Oba) uses a static permittivity of 7.7 to 9.5 by axis.", "Only the nearest neighbours are listed, so longer bonds may be left out.", "The remaining notes are on the crystal's structure and ground state.", "The gap in r²SCAN is typically 20 to 30% too narrow, by our tests."], "caution": "Some of these results are doubtful; see the notes after them.", "structure": {"cell": {"a": 9.206, "b": 5.286, "c": 4.778}, "sites": [["Li", "4a", 0, 0.159, 0], ["Si", "8b", 0.1658, 0.3366, 0.4875], ["N", "4a", 0, 0.2255, 0.5666], ["N", "8b", 0.1981, 0.3606, 0.126]], "relaxed_in": "r²SCAN", "starting_structure": "a calculated one from the Materials Project"}, "values": {"host_band_gap_eV": 6.51, "stable_charges": [3, 1, 0, -1, -2, -3], "further_charges_may_be_stable": true, "transition_levels": [{"charges": "+3/+1", "above_valence_band_eV": 2.68, "below_conduction_band_eV": 3.82}, {"charges": "+1/0", "above_valence_band_eV": 3.81, "below_conduction_band_eV": 2.7}, {"charges": "0/-1", "above_valence_band_eV": 4.43, "below_conduction_band_eV": 2.08}, {"charges": "-1/-2", "above_valence_band_eV": 4.53, "below_conduction_band_eV": 1.97}, {"charges": "-2/-3", "above_valence_band_eV": 5.5, "below_conduction_band_eV": 1.0}]}, "ground_state": {"method": "r²SCAN", "program": "our DFT code", "energy_above_hull_meV_per_atom": 0, "magnetic_order": "none"}, "notes_on_the_results": {"notes": ["VASP then ran HSE06 on seven of the defect's structures and on the perfect cell, with the atoms held. Those are the states that were stable in r²SCAN or might become so, and the hybrid hasn't tested any other charge. The valence-band top is the perfect cell's highest level, moved by r²SCAN's step from its k-point to the true top, and the gap of 6.5 eV is HSE06's by our DFT code.", "As the Fermi level rises through the gap, the defect's charge goes from +3 to +1, then 0, then −1, then −2, then −3. (+3/+1) lies 2.68 eV above the valence-band top and 3.82 eV below the conduction-band bottom. It takes more than one electron at once, but there the charge +2 lies 0.05 eV higher, so near that a negative U isn't shown. (+1/0) lies 3.81 eV above the valence-band top and 2.70 eV below the conduction-band bottom. (0/−1) lies 4.43 eV above the valence-band top and 2.08 eV below the conduction-band bottom. (−1/−2) lies 4.53 eV above the valence-band top and 1.97 eV below the conduction-band bottom. (−2/−3) lies 5.50 eV above the valence-band top and 1.00 eV below the conduction-band bottom.", "Counting from the valence-band top, the study from r²SCAN's energies, in the same gap, has (+3/+2) at 2.71 eV; (+2/+1) at 2.83 eV; (+1/0) at 3.83 eV; (0/−1) at 4.49 eV; (−1/−2) at 4.55 eV; (−2/−3) at 5.62 eV.", "At a charge of +3, it has 5 N at 1.84 to 2.10 Å, where Li had 4 N at 2.06 to 2.20 Å. At a charge of +1, it has 3 N at 1.88 to 2.10 Å, where Li had 4 N at 2.06 to 2.20 Å (of which 1 N is now 2.82 Å away). At a charge of 0, with one unpaired electron and 56% of the atoms' spin on one Si, it has 2 N at 1.90 to 1.99 Å, where Li had 4 N at 2.06 to 2.20 Å (of which 2 N are now 2.75 Å away), and lies 0.4 Å off the site. At a charge of −1, it has 1 N at 1.89 Å, where Li had 4 N at 2.06 to 2.20 Å (of which 3 N are now 2.34 to 2.79 Å away), and lies 0.8 Å off the site, and one N atom has moved 0.7 Å away from the defect's site. At a charge of −2, with one unpaired electron and 55% of the atoms' spin on one Si, it has 1 N at 1.96 Å, 2 Si at 2.33 Å and 1 Li at 2.37 Å, where Li had 4 N at 2.06 to 2.20 Å (of which 3 N are now 2.40 to 2.87 Å away), and lies 0.8 Å off the site, and one N atom has moved 0.9 Å away from the defect's site.", "The charge −1 is stable by only 0.05 eV, which is within this method's error, so it may not be stable at all. HSE06 often makes so wide a gap too narrow, by a few tenths of an eV or, in the widest, by over 2 eV, so levels may lie further from one edge or both than is given, and one just inside the true gap may be missed."], "on_the_method": {"known_error": "This sort of defect wasn't checked systematically, but donors' levels deeper than 0.1 eV were 0.3 eV from measured ones on average, and anion vacancies' 0.5 eV."}}, "run_times": {"this_property": ["Our DFT code, r²SCAN single point (12 atoms, 96 k-points): 4 s on 4 vCPUs (Intel Xeon 6975P-C).", "Our DFT code, HSE06 single point with band energies (12 atoms, 48 k-points, bands at 6 k-points): 32 s on 16 vCPUs (AMD EPYC).", "Our DFT code, r²SCAN single point with band energies (12 atoms, 216 k-points, bands at 4 k-points): 13 s on 4 vCPUs (Intel Xeon).", "Our DFT code, r²SCAN DFPT Γ-point phonons, permittivity and Born charges with their ground state (12 atoms, 96 k-points, further k-points of its own for the field's response): 46 s on 4 vCPUs (Intel Xeon 6975P-C).", "pydefect, finite-size charge corrections, 37 runs: 2 to 4 s each on 4 vCPUs, summing to 93 s.", "Its runs, timed or not, include those on the perfect crystal, and the semilocal search for the defect's structures."]}}